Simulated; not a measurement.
{"formula": "Ni6PdO8", "space_group": "Fm-3m", "property": "electronic permittivity and Born charges", "method": {"name": "HSE06 perturbation theory, with the ions held, on the structure from r²SCAN+U (U = 2.4 eV on Ni), in its magnetic order and averaged over that order's domains", "program": "dft", "known_error": "In our tests of HSE06 on 15 magnetic insulators, beside four in which it gave no value or didn't finish, the electronic permittivity was typically 6% from the measured one, and no crystal's mean error was much over 10%, except in two compounds of Eu, whose values were 20 and 51% too high."}, "notes": ["The indices and the reflectance, at normal incidence, hold well below the gap and above the vibrations, and the polarisability is by Clausius and Mossotti's relation.", "Tensors have x along a and y in the plane of a and b, and a Born tensor is that of the atom at its site's listed position, with a row for each direction of the field. An element's sites are numbered in the structure's order.", "The structure's stability wasn't tested in HSE06.", "The remaining notes are on the crystal's structure and ground state.", "In our tests on oxides of divalent Mn or Ni, the gap in r²SCAN with a U was mostly too narrow, by up to 1.8 eV.", "r²SCAN+U can choose the wrong magnetic order, or give one to a crystal that really has none."], "structure": {"cell": {"a": 8.391}, "sites": [["Ni", "24d", 0, 0.25, 0.25], ["Pd", "4a", 0, 0, 0], ["O", "8c", 0.25, 0.25, 0.25], ["O", "24e", 0.2373, 0, 0]], "relaxed_in": "r²SCAN+U (U = 2.4 eV on Ni)", "starting_structure": "a calculated one from the Open Quantum Materials Database"}, "values": {"electronic_permittivity": 5.2, "refractive_index": 2.28, "principal_refractive_indices": [2.281, 2.281, 2.281], "birefringence": 0.0, "reflectance_below_the_gap": 0.152, "electronic_polarisability_Å3_per_formula_unit": 20.6, "electronic_permittivity_tensor": [[5.2, 0, 0], [0, 5.2, 0], [0, 0, 5.2]], "born_charges_e": [{"site": "Ni", "mean": 2.22, "tensor": [[2.26, 0, 0], [0, 2.2, 0.82], [0, 0.82, 2.2]]}, {"site": "Pd", "mean": 2.73}, {"site": "O1", "mean": -2.18}, {"site": "O2", "mean": -1.94, "tensor": [[-2.07, 0, 0], [0, -1.88, 0], [0, 0, -1.88]]}]}, "ground_state": {"method": "r²SCAN+U", "program": "dft", "energy_above_hull_meV_per_atom": 1, "magnetic_order": "antiferromagnetic"}, "run_times": {"this_property": ["HSE06 single point (15 atoms, 3×3×3 k-mesh, spin-polarised): 28 s on 16 vCPUs (Intel Xeon).", "HSE06 DFPT permittivity and Born charges with their ground state (15 atoms, 3×3×3 k-mesh, further k-points of its own for the field's response, spin-polarised): 2.5 min on 16 vCPUs (AMD EPYC).", "Together these used 47 vCPU-minutes."]}}